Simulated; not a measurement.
{"formula": "FeSbS", "space_group": "P2_1/c", "property": "point defect", "of": {"defect": "Br on S's site"}, "method": {"name": "r²SCAN supercell at one k-point, searched from several starting structures in PBEsol, corrected for its size, and set against HSE06's band edges", "program": "VASP 6.6.1, with our DFT code for the band edges and the permittivity, and pydefect 0.10.1 for the correction", "known_error": "Twenty donors' levels were 0.15 eV from measured ones on average, but the seven deeper than 0.1 eV were 0.4 off and the worst 1.4; formation energies were 0.5 eV off for Schottky and Frenkel pairs, nearly all in halides, and a like calculation of neutral oxygen vacancies was 0.8 eV off."}, "notes": ["Charges from +1 to −1 were calculated, in a supercell of 72 atoms whose images lie 11.2 Å apart. There, at one mean-value k-point, away from Γ, VASP relaxed eleven defect structures with PBEsol, and then, with r²SCAN, the best at each charge that the defect held. A relaxation stops, often at its first step in the second functional, once it is predicted to gain under 4 meV more in the first or 8 meV in the second, and that gain is counted. One that runs out of steps may have up to 50 meV left. The size correction (after Kumagai and Oba) uses a static permittivity of 33 to 35 by axis."], "caution": "Some of these results are doubtful; see the notes after them.", "structure": {"cell": {"a": 6.018, "b": 5.908, "c": 5.996, "beta": 112.19}, "sites": [["Fe", "4e", 0.1986, 0.0169, 0.1972], ["Sb", "4e", 0.3527, 0.6319, 0.1305], ["S", "4e", 0.1415, 0.137, 0.8288]], "relaxed_in": "r²SCAN", "starting_structure": "a measured one from the Crystallography Open Database"}, "values": {"host_band_gap_eV": 1.31, "stable_charges": [1, 0, -1], "transition_levels": [{"charges": "+1/0", "above_valence_band_eV": 0.7, "below_conduction_band_eV": 0.62}, {"charges": "0/-1", "above_valence_band_eV": 1.26, "below_conduction_band_eV": 0.05}], "formation_energy_with_fermi_level_at_valence_band_top_eV": {"+1": 1.06, "0": 1.76, "-1": 3.02}, "formation_energy_with_fermi_level_in_mid_gap_eV": 1.72, "growth_for_these_energies": {"favours_the_defect": "most", "chemical_potentials_from_elements_at_0_K_eV": {"Br": -1.08, "S": -1.1}, "in_equilibrium_with": ["the phases into which the crystal would decompose, in its place", "Br₂ gas at 1000 K and 1 bar", "elemental Fe", "solid FeS from the Materials Project"]}, "unpaired_electrons": {"+1": 0, "0": 1, "-1": 0}, "capture_of_a_carrier": {"charge_before": 0, "captures": "hole", "zero_phonon_line_eV": 0.7, "relaxation_energy_eV": 0.15, "mean_phonon_energy_meV": 35, "huang_rhys_factor": 4.2, "classical_barrier_to_nonradiative_capture_eV": 0.52, "emission_peak_if_radiative_eV": 0.55, "emission_width_at_300_K_eV": 0.22}}, "ground_state": {"method": "r²SCAN", "program": "our DFT code", "energy_above_hull_meV_per_atom": 114, "magnetic_order": "none"}, "notes_on_the_results": {"notes": ["Aligned by the mean electrostatic potential, HSE06's valence-band top lies 0.38 eV below r²SCAN's, and its conduction-band bottom 0.11 eV above r²SCAN's, whose gap is 0.83 eV with the supercell's settings. These values leave out spin–orbit coupling, which hardly changes the ground state's gap. Unless it is said below, a deep level stays put while those edges move, so its depth changes by that edge's shift.", "At a charge of +1, it has 3 Fe at 2.29 to 2.35 Å and 1 Sb at 2.76 Å, where S had 3 Fe at 2.19 to 2.26 Å and 1 Sb at 2.59 Å. At a charge of 0, with one unpaired electron and 61% of the atoms' spin on two Fe, it has 3 Fe at 2.34 to 2.37 Å and 1 Sb at 2.75 Å, where S had 3 Fe at 2.19 to 2.26 Å and 1 Sb at 2.59 Å. At a charge of −1, it has 3 Fe at 2.38 to 2.43 Å and 1 Sb at 2.76 Å, where S had 3 Fe at 2.19 to 2.26 Å and 1 Sb at 2.59 Å.", "These energies put the crystal 114 meV per atom above its competing phases of other formulas, so it is taken as level with them, which narrows the chemical potentials' range or fixes them.", "At a charge of 0 the defect can capture a hole from the valence-band top, which frees 0.70 eV. The atoms then move, by 1.1 amu^½ Å in mass-weighted distance, and give 0.15 eV to phonons, so the emission peaks at 0.55 eV. Of that relaxation, 0.02 eV is the correction for the cell's size, mostly for the ions' polarisation beyond it. The motion and its forces are only those within the cell. By the forces that set off that motion, the phonons' mean energy is 35 meV, and so the Huang–Rhys factor is 4.2. That makes the band 0.17 eV wide at half its height in the cold, and 0.22 eV at 300 K. The two states' parabolas cross 0.52 eV up, which is the classical barrier to capture without light. Any error in HSE06's gap passes into these energies. Stiff modes rule the phonons' mean energy, so the Huang–Rhys factor is a lower bound. In our tests in GaN, this method's emission peaks were 0.15 to 0.9 eV too low.", "Br₂ is taken as no richer than at 1000 K and 1 bar, and all else is at 0 K. No growth is in equilibrium with so unstable a crystal. Its own atoms' chemical potentials are on average 0.11 eV higher than those that are used, and one element's may be many times that, which would shift the formation energies, but not the levels.", "The level (0/−1) lies inside r²SCAN's own conduction band, and would leave the gap if it moved with that edge to HSE06's. The level (0/−1) lies so near the conduction-band bottom that the charge −1 may not be stable. Only the nearest neighbours are listed, so longer bonds may be left out. HSE06 may make the gap of a non-magnetic compound of Fe far too wide, as it does pyrite's by over 1 eV, so levels may lie nearer one edge or both than is given. The edges' error also passes into the formation energies of charged states, and of those with a shallow or localised carrier.", "The remaining notes are on the crystal's structure and ground state.", "Without spin–orbit coupling, a narrow gap in r²SCAN of a compound of Sb, Te, Hg or Tl can be too wide as well as too narrow."]}, "run_times": {"this_property": ["Our DFT code, r²SCAN single point (12 atoms, 48 k-points): 9 s on 4 vCPUs (AMD EPYC).", "Our DFT code, HSE06 single point with band energies (12 atoms, 80 k-points, bands at 4 k-points): 2.6 min on 16 vCPUs (AMD EPYC).", "Our DFT code, HSE06 single point (12 atoms, 80 k-points): 82 s on 16 vCPUs (AMD EPYC).", "Our DFT code, r²SCAN single point with band energies (12 atoms, 96 k-points, bands at 4 k-points): 12 s on 4 vCPUs (AMD EPYC).", "Our DFT code, r²SCAN DFPT Γ-point phonons, permittivity and Born charges with their ground state (12 atoms, 120 k-points, further k-points of its own for the field's response): 58 s on 16 vCPUs (AMD EPYC).", "pydefect, finite-size charge corrections, 12 runs: 2 to 4 s each on 4 vCPUs, summing to 38 s.", "Its runs, timed or not, include those on the perfect crystal, and any on an element, but not those behind its hull of competing phases."]}}